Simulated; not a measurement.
{"formula": "Na3Np3GeS8", "space_group": "R-3m", "property": "magnetic ground state among collinear orders", "method": {"name": "r²SCAN", "program": "dft", "known_error": "On compounds of Ce, Yb and the actinides in our tests, it told rightly whether a magnet has a net moment or is an antiferromagnet in 29 of 41, and gave moments to 30 of 43 that have no magnetic order."}, "notes": ["The moments are spins alone, and a site's is that within a sphere whose radius is about 0.4 of its atom's shortest bond.", "A label such as S1 counts that element's sites, in the structure's order.", "The values with spin–orbit coupling rest on a further run, with no atom moved and the spins started along c. All the others leave it out. A small change in an actinide's spin doesn't show that the coupling matters little.", "A partly filled 5f shell has several states in r²SCAN, and a calculation can end in one that is up to 0.1 eV per atom above the lowest, with another gap and another ranking of the magnetic orders.", "The moments on neptunium are the spins alone, without the orbital moment, which opposes the spin and is usually as large or larger. The real moments on neptunium, and their order, may be quite different, or they may vanish.", "r²SCAN puts the filled 5f levels of neptunium too high and the empty ones too low, so the real gap may be much wider than r²SCAN's.", "The ground state's two gaps alone don't show whether spin–orbit coupling has inverted the bands.", "With spin–orbit coupling a gap in r²SCAN is usually too narrow, unless the bands are inverted, so it needn't be nearer the real one than the gap without."], "caution": "Some of these results are doubtful; see the notes after them.", "structure": {"cell": {"a": 8.042, "c": 19.616}, "sites": [["Na", "9d", 0.5, 0, 0.5], ["Np", "9e", 0.5, 0, 0], ["Ge", "3a", 0, 0, 0], ["S", "6c", 0, 0, 0.2553], ["S", "18h", 0.1682, 0.8318, 0.5947]], "relaxed_in": "r²SCAN", "starting_structure": "a calculated one from the Alexandria database"}, "values": {"magnetic_order": "ferromagnetic", "kind_of_order_is_decided_in_this_method": false, "net_moment_μB_per_formula_unit": 10.0, "magnetisation_T": 0.32, "site_moments_μB": {"Np": [3.48, 3.08], "S1": -0.05, "S2": -0.07}, "with_spin_orbit": {"sizes_of_spin_moments_μB": {"Np": {"from": 2.91, "to": 3.32}}, "net_spin_moment_μB_per_formula_unit": 9.61}, "without_it_on_the_same_k_points": {"sizes_of_spin_moments_μB": {"Np": {"from": 3.07, "to": 3.48}}, "net_spin_moment_μB_per_formula_unit": 10.0}, "list_of_orders_from_another_structure_or_filling": [{"order": "parallel spins", "energy_meV_per_magnetic_atom": 0}, {"order": "spins opposed in none of the Np–Np pairs at 4.01 Å and half at 6.95 Å", "energy_meV_per_magnetic_atom": 0.2}, {"order": "spins opposed in 1/3 of the Np–Np pairs at 4.01 Å and 2/3 at 6.95 Å", "energy_meV_per_magnetic_atom": 5.8}, {"order": "spins opposed in 1/3 of the Np–Np pairs at 4.01 Å and 3/4 at 6.95 Å", "energy_meV_per_magnetic_atom": 5.9}]}, "ground_state": {"method": "r²SCAN", "program": "dft", "energy_above_hull_meV_per_atom": 70}, "notes_on_the_results": {"notes": ["By their coarse meshes of k-points, the list's energies can be several meV off.", "The runs in the list of orders had another structure, spin state or filling of the orbitals than the ground state, so their energies don't measure the coupling of its spins.", "The magnetic order is undecided, since an order that lay near or below parallel spins in rougher runs has no final run on this structure. The values are for the lowest that has one.", "This is the lowest state found from eight collinear starts. The list's distances and energies, per Np, are from rougher runs with fewer k-points, on the structure to which parallel spins first relaxed. With the two compared states relaxed and with the full k-points, the best other state of short period (spins opposed in 2/3 of the pairs at 4.01 Å and 1/3 at 6.95 Å) lies 29 meV per Np higher. An order that turns over less often, as with two layers up and two down, or unevenly, as with one spin in four, lies closer to parallel spins, at +18.8 meV per Np with the full k-points, but isn't counted as the best other state. The list leaves out further states, from +25 up.", "Parallel spins gain 40 meV per Np by a distortion that changes the crystal's symmetry, to which an opposed order led. Much of that gain may come from another filling of the f orbitals, and not from the atoms' moves.", "A distortion to a lower symmetry strains the crystal by up to 0.4% and shifts atoms by up to 0.05 Å, which is averaged out in the structure that is given. Before that averaging, 1/3 of Np has 6 S (4 at 2.77 and 2 at 2.79 Å) and 2/3 has 6 S (2 at 2.68, 2 at 2.72 and 2 at 2.78 Å).", "Another order, which lay 0.2 meV per Np above parallel spins in the rougher runs, has no final run on this state's structure. So their lead may be smaller."]}}